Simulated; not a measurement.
{"formula": "SrZrO3", "space_group": "Pnma", "property": "self-trapping of a carrier as a small polaron", "of": {"carrier": "electron"}, "method": {"name": "r²SCAN supercell at one k-point, searched from several distortions in PBEsol, with the carrier's self-interaction avoided by taking its energy from an orbital of the distorted, neutral cell and its forces from a run with a twentieth of it", "program": "VASP 6.6.1, with our DFT code for the permittivities", "known_error": "In 34 cases in oxides and halides, of which only three were free holes, it agreed with measurement on whether a carrier traps itself."}, "notes": ["A starting distortion around a single atom was calculated for Zr, and for no other element.", "The remaining notes are on the crystal's structure and ground state.", "The gap in r²SCAN is typically 20 to 30% too narrow, by our tests."], "values": {"trapping_energy_eV": 0.0}, "structure": {"cell": {"a": 5.839, "b": 8.209, "c": 5.794}, "sites": [["Sr", "4c", 0.0303, 0.25, 0.4933], ["Zr", "4a", 0, 0, 0], ["O", "4c", 0.4814, 0.25, 0.5744], ["O", "8d", 0.2147, 0.5393, 0.7145]], "relaxed_in": "r²SCAN", "starting_structure": "a measured one from the Crystallography Open Database"}, "ground_state": {"method": "r²SCAN", "program": "our DFT code", "energy_above_hull_meV_per_atom": 0, "magnetic_order": "none"}, "notes_on_the_results": {"notes": ["The supercell has 80 atoms, and its images lie 11.6 Å apart. In that cell, at one mean-value k-point, away from Γ, VASP relaxed two starting distortions with PBEsol, in which none bound the electron, and then the likeliest of them with r²SCAN. In r²SCAN, at that k-point, the undistorted cell's lowest empty orbital is 91% on Zr and 6% on Sr, counting only what lies within spheres about the atoms, which would miss much of it if it is s-like.", "No self-trapped electron was found. From the likeliest starting structure it spread too far to count as localised in both functionals, even when the forces that it exerts on the atoms were artificially increased. So the trapping energy is given as 0. A large polaron, wider than the cell, isn't ruled out."]}, "run_times": {"this_property": ["Our DFT code, r²SCAN single point (20 atoms, 36 k-points): 6 s on 4 vCPUs (Intel Xeon 6975P-C).", "Our DFT code, r²SCAN DFPT Γ-point phonons, permittivity and Born charges with their ground state (20 atoms, 36 k-points, further k-points of its own for the field's response): 36 s on 16 vCPUs (Intel Xeon).", "pydefect, finite-size charge corrections, 3 runs: 4 s each on 4 vCPUs (Intel Xeon), summing to 12 s."]}}